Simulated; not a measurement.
{"formula": "Fe17Ni12", "space_group": "I-43m", "property": "orbital make-up of the electronic states", "method": {"name": "r²SCAN, with Löwdin's projections of the states", "program": "our DFT code", "known_error": "In our tests on 61 crystals, our DFT code and VASP agreed within 0.05 eV on a centre and 1 point on a share nine times in ten, but another choice of orbitals often changes a share by 10 to 60% of itself, and typically moves a centre by 0.1 eV, or by 0.3 for an early metal's d and 0.7 for a metal's p."}, "notes": ["Our DFT code projects the states on free atoms' orbitals, made orthogonal by Löwdin's method, and our own script averages over energy, so counts and shares are approximate.", "A shell's centre is the mean energy of the middle 80% of its filled states, over all its element's atoms, and its marks are the means around their 10% and 90% points. Its count includes its share of the bonds, so a formally empty shell has one too.", "Energies are from the Fermi level, and states are counted down to −12 eV. A shell may have gaps between its marks, so its centre is a mean and needn't be a level. Weight in a distant band can pull a mark far out, and the centre too.", "Densities of states are of both spins, and are converged to about 5%, except beside narrow peaks and in dips. Those at the Fermi level are averaged over about 0.1 eV, so beside a steep edge they take in its tail.", "The rest of the states lies in shells that aren't named, such as most elements' outer s, or in no orbital, as between the atoms. Most metals' empty p shells aren't projected on, so their neighbours' counts and shares take in part of that weight.", "The remaining notes are on the crystal's structure and ground state.", "r²SCAN puts the magnetic metals Cr, Fe and Co too low in energy beside many of their compounds, so one that has been made can seem unstable, most of all where that element is among its competing phases.", "r²SCAN can give a metal moments that are too large, or that the real one lacks, and can choose the wrong order."], "structure": {"cell": {"a": 8.738}, "sites": [["Fe", "2a", 0, 0, 0], ["Fe", "8c", 0.1773, 0.1773, 0.1773], ["Fe", "24g", 0.1409, 0.1409, 0.4572], ["Ni", "24g", 0.0936, 0.0936, 0.7166]], "relaxed_in": "r²SCAN", "starting_structure": "a calculated one from the Alexandria database"}, "values": {"filled_shells": {"Fe 3d": {"electrons_per_atom": 6.7, "centre_eV": -3.03, "lower_mark_eV": -5.1, "upper_mark_eV": -1.0}, "Ni 3d": {"electrons_per_atom": 8.8, "centre_eV": -2.68, "lower_mark_eV": -4.5, "upper_mark_eV": -1.1}}, "states_at_the_fermi_level_per_eV_per_atom": 0.72, "mean_states_per_eV_per_atom_in_ranges_from_the_fermi_level": {"−1.5 to 0 eV": 0.88, "−0.3 to 0 eV": 0.87, "0 to 0.3 eV": 0.72, "0 to 1.5 eV": 0.86}, "shares_at_the_fermi_level_percent": {"Fe 3d": 51, "Ni 3d": 33, "the rest": 16}, "states_at_the_fermi_level_per_eV_per_atom_of_its_element": {"Fe 3d": 0.63, "Ni 3d": 0.57}}, "ground_state": {"method": "r²SCAN", "program": "our DFT code", "energy_above_hull_meV_per_atom": 78, "magnetic_order": "ferromagnetic"}, "notes_on_the_results": {"notes": ["Within 1.5 eV of the Fermi level the density of states, per eV and atom and averaged over about 0.1 eV, is highest (2.04) at the lower end of that range. Within 1.5 eV of the Fermi level it is lowest (0.57) at −0.60 eV."]}, "run_times": {"this_property": ["Our DFT code, r²SCAN single point with density of states (29 atoms, 6×6×6 k-mesh, 11×11×11 k-mesh for the density of states, spin-polarised): 5.2 min on 16 vCPUs (Intel Xeon)."]}}